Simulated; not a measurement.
{"formula": "TaSe2", "space_group": "R-3m", "property": "electric field gradients and quadrupole couplings", "method": {"name": "r²SCAN+rVV10", "program": "dft", "known_error": "In our tests on 74 crystals, 83 quadrupole couplings of various elements lay typically 10% from the measured ones, and within 25% four times in five, though small ones can be far off."}, "notes": ["The gradients are for atoms at rest. Vzz is the tensor's principal value of largest size. A coupling is the size of eQVzz/h, for the isotope's tabulated quadrupole moment Q (Stone, IAEA, INDC(NDS)-0833, 2021).", "Spin–orbit coupling is left out, which can move the gradients at and beside Ta. In our tests it moved some heavy elements' by next to nothing, and Bi's in Bi₂Se₃ by over half."], "caution": "Some of these results are doubtful; see the notes after them.", "structure": {"cell": {"a": 3.481, "c": 19.314}, "sites": [["Ta", "3a", 0, 0, 0], ["Se", "6c", 0, 0, 0.2486]], "relaxed_in": "r²SCAN+rVV10", "starting_structure": "a calculated one from the Materials Project"}, "values": {"sites": {"Ta": {"Vzz_1e21_V_per_m2": -17.6, "asymmetry": 0.0, "Vzz_axis": "along c", "isotope": "181Ta", "quadrupole_coupling_size_MHz": 1352, "highest_NQR_line_MHz": 290}, "Se": {"Vzz_1e21_V_per_m2": -1.96, "asymmetry": 0.0}}}, "ground_state": {"method": "r²SCAN+rVV10", "program": "dft", "energy_above_hull_meV_per_atom": 38, "magnetic_order": "none"}, "notes_on_the_results": {"notes": ["By Löwdin's projections, Ta's d orbitals hold 3.87 electrons, and dxy + dx²−y² − (dxz + dyz)/2 − dz² is −0.12, with z along the axis of Vzz. These counts move charge from anions to cations, so they compare only between sites with like neighbours, and to about 0.03 electron. A positive imbalance makes Vzz more positive, but uneven p orbitals, which aren't counted, often outweigh it.", "At Se, a coarser mesh of k-points may change the gradient by up to a quarter, or by 0.04 × 10²¹ V/m² where it is small.", "The remaining notes are on the crystal's structure and ground state.", "The crystal lies 38 meV per atom above another structure of this formula, a measured one (COD 2310532) in space group P6_3/mmc."]}, "run_times": {"this_property": ["r²SCAN+rVV10 single point with electric field gradients, 2 runs (3 atoms): 7 s (6,250 k-points) and 15 s (16,384 k-points) on 16 vCPUs (AMD EPYC).", "r²SCAN+rVV10 single point (3 atoms, 3,200 k-points): 17 s on 4 vCPUs (AMD EPYC).", "Together these used 7.0 vCPU-minutes."]}}